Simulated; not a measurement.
{"formula": "Cs2NaSmCl6", "space_group": "Fm-3m", "property": "infrared spectrum", "method": {"name": "r²SCAN+rVV10, from the harmonic vibrations at Γ and the Born charges, with the response to a field in r²SCAN", "program": "our DFT code", "known_error": "In our tests of r²SCAN on 200 measured infrared and Raman lines of 41 crystals, half of the frequencies were within 1.6% and nine in ten within 7%, soft ones worst, but no intensity was compared with a measurement; none of those tests used our PAW files with 4f in the core."}, "notes": ["By symmetry, the optical modes are A1g + Eg + 2T2g, seen in Raman spectra alone; 4T1u, seen in infrared spectra alone; and T1g + T2u, seen in neither.", "Only a few kinds of bond are examined in naming a mode's motion, so it may also stretch others.", "The lines are at their harmonic, transverse frequencies, and a negative one is imaginary. Stability away from Γ wasn't calculated. Intensities are areas, averaged over directions and for a mole of the formula as it's written. A relative one has the largest as 100, and is null where symmetry forbids the line. Only the main shares of the kinetic energy are given.", "The remaining notes are on the crystal's structure and ground state.", "Sm is calculated as trivalent, with its 4f electrons held in the core, so their moment and levels are left out. Its PAW file is pslibrary's, regenerated with an added f projector that was set by agreement with VASP.", "Sm's empty 4f level may really lie below the conduction band, and narrow the gap.", "The gap in r²SCAN+rVV10 is usually too narrow, unless a real 4f level lies inside it."], "caution": "Some of these results are doubtful; see the notes after them.", "structure": {"cell": {"a": 10.742}, "sites": [["Cs", "8c", 0.25, 0.25, 0.25], ["Na", "4a", 0, 0, 0], ["Sm", "4b", 0.5, 0.5, 0.5], ["Cl", "24e", 0.2511, 0, 0]], "relaxed_in": "r²SCAN+rVV10", "starting_structure": "a calculated one from the Materials Project"}, "values": {"infrared_active_lines": 4, "strongest_line_cm-1": 262, "its_intensity_km_per_mol": 856, "total_intensity_km_per_mol": 1361, "highest_polar_longitudinal_frequency_cm-1": 298, "lines": [{"frequency_cm-1": -10, "symmetry": "T1g", "relative_intensity": null, "raman_active": false, "kinetic_energy": "Cl 100%", "motion": "turns SmCl₆ groups"}, {"frequency_cm-1": 44, "symmetry": "T2g", "relative_intensity": null, "raman_active": true, "kinetic_energy": "Cs 100%"}, {"frequency_cm-1": 51, "symmetry": "T1u", "relative_intensity": 14, "raman_active": false, "kinetic_energy": "Cs 59%, Cl 22%, Sm 17%"}, {"frequency_cm-1": 70, "symmetry": "T2u", "relative_intensity": null, "raman_active": false, "kinetic_energy": "Cl 100%", "motion": "bends SmCl₆ groups"}, {"frequency_cm-1": 95, "symmetry": "T1u", "relative_intensity": 44, "raman_active": false, "kinetic_energy": "Cl 67%, Sm 27%", "motion": "bends SmCl₆ groups"}, {"frequency_cm-1": 117, "symmetry": "T2g", "relative_intensity": null, "raman_active": true, "kinetic_energy": "Cl 100%", "motion": "bends SmCl₆ groups"}, {"frequency_cm-1": 189, "symmetry": "T1u", "relative_intensity": 1, "raman_active": false, "kinetic_energy": "Na 81%, Sm 18%"}, {"frequency_cm-1": 241, "symmetry": "Eg", "relative_intensity": null, "raman_active": true, "kinetic_energy": "Cl 100%", "motion": "stretches Sm–Cl antisymmetrically"}, {"frequency_cm-1": 262, "symmetry": "T1u", "relative_intensity": 100, "raman_active": false, "kinetic_energy": "Cl 77%", "motion": "stretches Sm–Cl antisymmetrically"}, {"frequency_cm-1": 295, "symmetry": "A1g", "relative_intensity": null, "raman_active": true, "kinetic_energy": "Cl 100%", "motion": "stretches Sm–Cl symmetrically"}]}, "ground_state": {"method": "r²SCAN+rVV10", "program": "our DFT code", "energy_above_hull_meV_per_atom": 0, "magnetic_order_without_4f_moments": "none"}, "notes_on_the_results": {"notes": ["The Born charges, as means over directions and each element's atoms, are 1.30 for Cs, 1.24 for Na, 3.51 for Sm and −1.23 for Cl. A line's dipole needn't follow from the mean Born charges, since their principal values run from −1.88 to −0.90 for Cl. A flat surface's strongest phonon polariton, at which the permittivity is −1, lies at 288 cm⁻¹.", "The lowest vibration at Γ, at 10i cm⁻¹, is too near zero to tell whether the crystal would distort."]}, "run_times": {"this_property": ["Our DFT code, r²SCAN+rVV10 finite-difference Γ-point phonons with their ground state (10 atoms, 3×3×3 k-mesh): 3.8 min on 16 vCPUs (AMD EPYC).", "Our DFT code, r²SCAN DFPT permittivity and Born charges with their ground state (10 atoms, 3×3×3 k-mesh, 4×4×4 k-mesh for the field's response in a reduced basis, 8×8×8 k-mesh for the sum of the electric susceptibility): 2.6 min on 4 vCPUs (AMD EPYC).", "Together these used 71 vCPU-minutes."]}}